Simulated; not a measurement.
{"formula": "Na3ScF6", "space_group": "P2_1/c", "property": "point defect", "of": {"defect": "Na vacancy", "site": ["Na", "4e", 0.221, 0.0596, 0.7399]}, "method": {"name": "r²SCAN supercell at one k-point, searched from several starting structures in PBEsol, corrected for its size, and set against HSE06's band edges", "program": "VASP 6.6.1, with our DFT code for the band edges and the permittivity, and pydefect 0.10.1 for the correction"}, "notes": ["The remaining notes are on the crystal's structure and ground state.", "The gap of a halide in r²SCAN is typically 25 to 35% too narrow, by our tests."], "caution": "Some of these results are doubtful; see the notes after them.", "values": {"stable_charges": null, "transition_levels": null, "formation_energy_with_fermi_level_at_valence_band_top_eV": null, "formation_energy_with_fermi_level_in_mid_gap_eV": null}, "structure": {"cell": {"a": 5.536, "b": 5.792, "c": 9.666, "beta": 123.73}, "sites": [["Na", "2a", 0, 0, 0], ["Na", "4e", 0.221, 0.0596, 0.7399], ["Sc", "2d", 0.5, 0, 0.5], ["F", "4e", 0.1474, 0.1792, 0.4455], ["F", "4e", 0.2483, 0.7137, 0.4198], ["F", "4e", 0.3966, 0.0682, 0.2681]], "relaxed_in": "r²SCAN", "starting_structure": "a measured one from the Crystallography Open Database"}, "ground_state": {"method": "r²SCAN", "program": "our DFT code", "energy_above_hull_meV_per_atom": 0, "magnetic_order": "none"}, "notes_on_the_results": {"notes": ["Charges from +1 to −1 were calculated, in a supercell of 80 atoms whose images lie 11.1 Å apart. There, at one mean-value k-point, away from Γ, VASP relaxed seven defect structures with PBEsol, and then, with r²SCAN, the best at each charge that the defect held. A relaxation stops, often at its first step in the second functional, once it is predicted to gain under 4 meV more in the first or 8 meV in the second, and that gain is counted. One that runs out of steps may have up to 50 meV left. The size correction (after Kumagai and Oba) uses a static permittivity of 7 to 67 by axis. Of two sites it is on the one that is lowest at a charge of −1, by 0.26 eV in PBEsol. Its other charges were started only there, and on another site its levels may differ.", "The band edges are HSE06's, by our DFT code, 9.3 eV apart. Aligned by the mean electrostatic potential, HSE06's valence-band top lies 1.05 eV below r²SCAN's, and its conduction-band bottom 0.29 eV above r²SCAN's, whose gap is 7.99 eV with the supercell's settings. Unless it is said below, a deep level stays put while those edges move, so its depth changes by that edge's shift.", "The defect's levels aren't settled, since at a charge of +1 a run didn't finish or didn't settle.", "The study goes on without counting those runs of the defect, so none of the numbers below is settled. That leaves no calculated state at a charge of +1, though one there may be stable. It may lie far lower, so any formation energy below may be far too high, and any charge beyond those that were calculated is a guess. As the Fermi level rises through the gap, the defect's charge goes from 0 to −1. (0/−1) lies 2.90 eV above the valence-band top and 6.43 eV below the conduction-band bottom: its hole traps itself on a single F (one with 2 Na and 1 Sc neighbours). That comes from the closed shell's own orbital, counted from the band edge, which avoids the self-interaction that spreads such a carrier. This level moves with that edge, so HSE06's shift is no part of its depth.", "At a charge of −1, its 7 nearest F (at first 2.28 to 2.73 Å away) move by 0.1 to 0.3 Å outwards. At a charge of 0 the defect has the trapped hole. 79% of its orbital is on one F, with 16% on another F nearby. The first F's bond to Sc, of 1.99 Å, lengthens by 0.48 Å, and its 2 bonds to Na, of 2.21 to 2.35 Å, lengthen by between 0.14 and 0.18 Å. The F moves 0.45 Å relative to those neighbours.", "Formation energy, not settled: −0.99 eV with the Fermi level in mid-gap (0.78 eV at the valence-band top and −5.65 eV at the conduction-band bottom), under the conditions of growth that favour the defect most, with a chemical potential, counted from the element at 0 K, of −4.91 eV for Na, in equilibrium with F₂ gas at 1000 K and 1 bar and solid NaScF₄. Under the conditions that favour it least, it costs 4.84 eV more. Where the energy is below zero, the defect would form until it had moved the Fermi level.", "At a charge of 0 the defect can capture an electron from the conduction-band bottom, which frees 6.43 eV. Its luminescence isn't settled, since its levels aren't, so these numbers are only for information. The atoms then move, by 5.5 amu^½ Å in mass-weighted distance, and give 2.83 eV to phonons, so the emission peaks at 3.60 eV. Of that relaxation, 0.79 eV is the correction for the cell's size, mostly for the ions' polarisation beyond it. The motion and its forces are only those within the cell. By the forces that set off that motion, the phonons' mean energy is 41 meV, and so the Huang–Rhys factor is 68. That makes the band 0.81 eV wide at half its height in the cold, and 0.99 eV at 300 K. The two states' parabolas cross 1.1 eV up, which is the classical barrier to capture without light. Any error in HSE06's gap passes into these energies.", "At a charge of +1 at least one starting structure didn't settle, or rearranged the whole cell, and is left out."], "on_the_method": {"known_error": "This sort of defect wasn't checked systematically, but donors' levels deeper than 0.1 eV were 0.4 eV from measured ones on average, and anion vacancies' 0.6 eV; formation energies were 0.5 eV off for Schottky and Frenkel pairs, nearly all in halides, and a like calculation of neutral oxygen vacancies was 0.8 eV off."}}, "run_times": {"this_property": ["Our DFT code, r²SCAN single point (20 atoms, 36 k-points): 8 s on 4 vCPUs (AMD EPYC).", "Our DFT code, HSE06 single point with band energies (20 atoms, 24 k-points, bands at 8 k-points): 95 s on 16 vCPUs (AMD EPYC).", "Our DFT code, r²SCAN single point with band energies (20 atoms, 72 k-points, bands at 4 k-points): 17 s on 4 vCPUs (AMD EPYC).", "Our DFT code, r²SCAN DFPT Γ-point phonons, permittivity and Born charges with their ground state (20 atoms, 36 k-points, further k-points of its own for the field's response): 33 s on 16 vCPUs (AMD EPYC).", "pydefect, finite-size charge corrections, 15 runs: 2 to 4 s each on 4 vCPUs, summing to 42 s.", "Its runs, timed or not, include those on the perfect crystal, and any on an element, but not those behind its hull of competing phases."]}}